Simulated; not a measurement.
{"formula": "Y2OTe2", "space_group": "Ibam", "property": "relaxed structure and formation energy", "method": {"name": "r²SCAN+rVV10", "program": "dft"}, "notes": ["A learned potential took the relaxation's first steps, and DFT finished it. No distortion of lower symmetry was looked for, except any that an order of spins or orbitals brings, so the crystal may be unstable against one.", "The hull is built from a list of measured and predicted phases of these elements, in the same method. Most of those were relaxed by a learned potential and then loosely by DFT, which in a few left the potential's cell as it was.", "In our tests the cohesive energies of 22 transition metals missed by 0.4 eV per atom on average, and a compound carries its elements' errors in proportion.", "With spin–orbit coupling a gap in r²SCAN+rVV10 is usually too narrow, so it needn't be nearer the real one than the gap without."], "caution": "Some of these results are doubtful; see the notes after them.", "values": {"formation_energy_eV_per_atom": -2.393, "energy_above_hull_meV_per_atom": 102, "cohesive_energy_eV_per_atom": 5.7, "band_gap_eV": 0.19, "gap_is_direct": false, "least_direct_gap_eV": 1.11, "density_g_per_cm3": 6.01, "volume_Å3_per_atom": 24.79, "magnetic_order": "none", "formation_energy_with_spin_orbit_eV_per_atom": -2.386, "band_gap_with_spin_orbit_eV": 0.0, "states_at_fermi_level_with_spin_orbit_per_eV_per_atom": 0.002, "dimensions_of_bonding": 3, "is_polar": false, "nearest_neighbours_Å": {"Y–O": 2.29, "Y–Te": 3.06}, "neighbours": {"Y": "2 O at 2.29 Å (81° apart) and 5 Te at 3.06 to 3.29 Å [distorted YO₂Te₅ pentagonal bipyramid; 1 more Te at 3.90 Å]", "O": "4 Y at 2.29 Å", "Te": "5 Y at 3.06 to 3.29 Å"}, "shortest_distances_of_other_pairs_Å": {"Y–Y": 3.48}, "lowest_mixture_of_other_formulas": [{"formula": "Y2Te3", "space_group": "Fddd", "share_of_atoms": 0.5, "formation_energy_eV_per_atom": -1.685, "structure_is_from": "the Materials Project"}, {"formula": "Y2O2Te", "space_group": "I4/mmm", "share_of_atoms": 0.5, "formation_energy_eV_per_atom": -3.304, "structure_is_from": "the Materials Project"}], "energy_above_that_mixture_meV_per_atom": 102}, "structure": {"cell": {"a": 7.088, "b": 11.799, "c": 5.929}, "sites": [["Y", "8j", 0.1898, 0.0936, 0], ["O", "4a", 0, 0, 0.25], ["Te", "8j", 0.146, 0.354, 0]], "relaxed_in": "r²SCAN+rVV10", "before_relaxation": {"source": "a calculated one from the Alexandria database", "space_group": "Ibam", "cell": {"a": 7.267, "b": 11.745, "c": 5.961}, "sites": [["Y", "8j", 0.1915, 0.0923, 0], ["O", "4a", 0, 0, 0.25], ["Te", "8j", 0.1385, 0.3543, 0]]}}, "notes_on_the_results": {"notes": ["The values with spin–orbit coupling rest on a further run, with no atom moved. All the others leave it out. The states at the Fermi level that it has with the coupling are averaged over about 0.1 eV, and the mesh of k-points doesn't resolve so few.", "With a gap as narrow as this crystal's, r²SCAN+rVV10 can put the wrong valley lowest, as it does in Ge.", "Through its 2 O and 5 Te, Y shares faces with 2 Y, edges with 6 Y, and corners with 8 Y.", "The formation energy is relative to hcp Y (ferromagnetic in r²SCAN+rVV10, unlike the real metal; the moments lower that metal by about 40 meV per Y atom), O₂ molecules and trigonal Te.", "Another structure of this formula, one built by analogy in space group P2_1/c, lies 10 meV per atom above the crystal.", "No moments survive from a start with parallel spins.", "The band gap is indirect, from Γ to the zone-boundary point k = (0, 1, 0). The least direct gap lies at the zone-boundary point k = (0, 1, 0). Here k is in the reciprocal axes of the conventional cell.", "With spin–orbit coupling any gap is at most 0.05 eV.", "In r²SCAN+rVV10, a gap as narrow as this crystal's is often half the real one, or less."], "on_the_method": {"known_error": "On compounds with a large volume per atom in our tests, it missed measured formation enthalpies by 0.06 eV per atom and volumes by 1.7% on average. Its competing phases and elements may have used any of our builds. Put on one zero, their energies agreed within 0.13 meV per atom in nine of ten, but about one magnetic run in fifty ended in another state."}}, "run_times": {"relaxation_and_ground_state": ["The learned potential PET-MAD, first guess at the structure, which DFT may not use (10 atoms): 13 s on 4 vCPUs (Intel Xeon).", "r²SCAN+rVV10 single point, 6 runs (10 atoms): from 8 s (72 k-points, light settings) to 22 s (192 k-points) on 4 vCPUs, summing to 79 s.", "r²SCAN+rVV10 relaxation (10 atoms, 75 k-points, 5 steps): 10 s on 16 vCPUs (AMD EPYC).", "r²SCAN+rVV10 single point with band energies (10 atoms, 120 k-points, bands at 102 k-points): 10 s on 16 vCPUs (AMD EPYC).", "r²SCAN+rVV10 single point with band energies (10 atoms, 120 k-points, bands at 8 k-points): 11 s on 4 vCPUs (Intel Xeon).", "r²SCAN+rVV10+SOC single point with band energies (10 atoms, 72 k-points, bands at 11 k-points): 12 s on 16 vCPUs (AMD EPYC).", "r²SCAN+rVV10+SOC single point with density of states (10 atoms, 75 k-points, 600-point k-mesh for the density of states): 82 s on 16 vCPUs (AMD EPYC).", "Together these used 37 vCPU-minutes."]}}